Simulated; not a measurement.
{"formula": "CsMnBr3", "space_group": "P6_3/mmc", "property": "electronic permittivity and Born charges", "method": {"name": "HSE06 perturbation theory, with the ions held, on the structure from r²SCAN+U+rVV10 (U = 1.7 eV on Mn), in its magnetic order and averaged over that order's domains", "program": "dft", "known_error": "In our tests of HSE06 on 15 magnetic insulators, beside four in which it gave no value or didn't finish, the electronic permittivity was typically 6% from the measured one, and no crystal's mean error was much over 10%, except in two compounds of Eu, whose values were 20 and 51% too high."}, "notes": ["The indices and the reflectance, at normal incidence, hold well below the gap and above the vibrations, and the polarisability is by Clausius and Mossotti's relation. A single permittivity is a mean over directions, and the single index and the reflectance follow from the mean electronic permittivity. The principal indices are listed lowest first, and the birefringence is their spread.", "Tensors have x along a and y in the plane of a and b, and a Born tensor is that of the atom at its site's listed position, with a row for each direction of the field.", "The structure's stability wasn't tested in HSE06.", "The remaining notes are on the crystal's structure and ground state.", "In our tests on five chlorides and bromides, the gap in r²SCAN with a U was up to 1.5 eV too narrow.", "r²SCAN+U+rVV10 can choose the wrong magnetic order, or give one to a crystal that really has none."], "caution": "Some of these results are doubtful; see the notes after them.", "structure": {"cell": {"a": 7.565, "c": 6.441}, "sites": [["Cs", "2c", "1/3", "2/3", 0.25], ["Mn", "2a", 0, 0, 0], ["Br", "6h", 0.8359, 0.6718, 0.25]], "relaxed_in": "r²SCAN+U+rVV10 (U = 1.7 eV on Mn)", "starting_structure": "a measured one from the Crystallography Open Database"}, "values": {"electronic_permittivity": 3.25, "refractive_index": 1.8, "principal_refractive_indices": [1.785, 1.785, 1.836], "birefringence": 0.05, "reflectance_below_the_gap": 0.082, "electronic_polarisability_Å3_per_formula_unit": 16.3, "electronic_permittivity_tensor": [[3.19, 0, 0], [0, 3.19, 0], [0, 0, 3.37]], "born_charges_e": [{"site": "Cs", "mean": 1.41, "tensor": [[1.46, 0, 0], [0, 1.46, 0], [0, 0, 1.31]]}, {"site": "Mn", "mean": 2.2, "tensor": [[1.93, 0, 0], [0, 1.93, 0], [0, 0, 2.74]]}, {"site": "Br", "mean": -1.2, "tensor": [[-0.81, 0, 0], [0, -1.45, 0], [0, 0, -1.35]]}]}, "ground_state": {"method": "r²SCAN+U+rVV10", "program": "dft", "energy_above_hull_meV_per_atom": 0, "magnetic_order": "antiferromagnetic"}, "notes_on_the_results": {"notes": ["Those differ slightly, which adds to the error of any difference between the runs, and can by itself fail a check.", "The field's k-mesh was a little too coarse. So HSE06's response is corrected by half of the change that PBEsol+U shows from that mesh to a converged one, since HSE06's electronic permittivity changed by about that share in our tests. Uncorrected, the mean electronic permittivity is 3.20."]}, "run_times": {"this_property": ["HSE06 single point (20 atoms, 4 k-points, spin-polarised): 16 s on 16 vCPUs (AMD EPYC).", "HSE06 DFPT permittivity and Born charges with their ground state (20 atoms, 4 k-points, spin-polarised): 24 min on 32 vCPUs (AMD EPYC).", "PBEsol+U single point (20 atoms, 18 k-points, spin-polarised): 16 s on 4 vCPUs (AMD EPYC).", "PBEsol+U single point (20 atoms, 64 k-points, spin-polarised): 12 s on 16 vCPUs (AMD EPYC).", "PBEsol+U single point with band energies, 2 runs (20 atoms, 64 k-points, spin-polarised): 16 s (bands at 15 k-points) and 27 s (bands at 37 k-points) on 16 vCPUs (AMD EPYC).", "PBEsol+U DFPT permittivity and Born charges with their ground state (20 atoms, 4 k-points, spin-polarised): 57 s on 16 vCPUs (AMD EPYC).", "PBEsol+U DFPT permittivity and Born charges with their ground state (20 atoms, 18 k-points, further k-points of its own for the field's response, spin-polarised): 42 s on 16 vCPUs (AMD EPYC).", "Together these used 14 vCPU-hours."]}}